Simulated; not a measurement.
{"formula": "Sc7SnS5", "space_group": "Cmcm", "property": "band gap", "method": {"name": "HSE06, without phonons or spin–orbit coupling", "program": "dft", "known_error": "In our tests HSE06 closed several narrow gaps, of up to 0.3 eV, and an optical one of 0.75 eV. A zero can also be false where the real crystal has a lower symmetry."}, "notes": ["The calculation keeps the crystal's symmetry, so it could miss a gap that needs orbitals or charges to order, or atoms to pair."], "values": {"band_gap_eV": 0.0, "band_gap_with_spin_orbit_eV": null}, "structure": {"cell": {"a": 3.697, "b": 12.249, "c": 21.977}, "sites": [["Sc", "4c", 0, 0.4916, 0.25], ["Sc", "8f", 0, 0.0934, 0.6126], ["Sc", "8f", 0, 0.1762, 0.173], ["Sc", "8f", 0, 0.3611, 0.5354], ["Sn", "4c", 0, 0.8066, 0.25], ["S", "4a", 0, 0, 0], ["S", "8f", 0, 0.2746, 0.0714], ["S", "8f", 0, 0.4543, 0.6393]], "relaxed_in": "r²SCAN", "starting_structure": "a calculated one from the Alexandria database"}, "ground_state": {"method": "r²SCAN", "program": "dft", "energy_above_hull_meV_per_atom": 14, "band_gap_eV": 0.0, "band_gap_with_spin_orbit_eV": 0.0, "magnetic_order": "none"}, "notes_on_the_results": {"notes": ["HSE06 with spin–orbit coupling wasn't run, since so plain a metal would have no gap with it either."]}, "run_times": {"this_property": ["HSE06 single point with band energies (26 atoms, 54 k-points, bands at 13 k-points): 75 s on 32 vCPUs (Intel Xeon)."]}}